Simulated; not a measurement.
{"formula": "InAlN2", "space_group": "I-42d", "property": "surface energy and band edges", "of": {"face": "(1 0 1)", "termination": "half a plane of N, with In at 0.52 Å beneath it as cut"}, "method": {"name": "r²SCAN on a slab, with HSE06 for the band edges that are marked so", "program": "dft", "known_error": "In our tests on ten faces, ionisation energies were on average 0.4 eV off in HSE06 and 0.8 in r²SCAN, and up to 1.1 and 1.7 too low (MgO), and seven faces' affinities 0.3 and 0.4 eV off on average, and up to 0.9 and 1.2; the surface energy is untested."}, "notes": ["The band edges are the crystal's own, and leave out the face's states in the gap.", "The cut leaves half of one plane on each side, and a face that ends in a whole plane can have very different values.", "The cut breaks 12.4 In–N (2.16 Å) and 4.1 Al–N (1.90 Å) bonds per nm², for the two new faces together.", "The slab is bare and stoichiometric. A learned potential (PET-OMat) chose its cut and starting positions, from which r²SCAN relaxed it, with its middle held. A reconstruction may have been missed.", "The remaining notes are on the crystal's structure and ground state.", "The gap in r²SCAN is typically 20 to 30% too narrow, by our tests."], "caution": "Some of these results are doubtful; see the notes after them.", "values": {"surface_energy_J_per_m2": 2.47, "ionisation_energy_eV": 4.85, "electron_affinity_eV": 3.05, "ionisation_energy_hse06_eV": 5.14, "electron_affinity_hse06_eV": 2.6, "gap_at_face_eV": 0.85, "filled_surface_states_above_valence_top_eV": 0.44, "empty_surface_states_below_conduction_bottom_eV": 0.52, "tensile_surface_stress_averaged_over_directions_N_per_m": -0.2, "outer_atoms_move_out_from_slab_middle_A": {"N": 0.04}}, "structure": {"cell": {"a": 4.707, "c": 9.184}, "sites": [["In", "4a", 0, 0, 0], ["Al", "4b", 0, 0, 0.5], ["N", "8d", 0.2985, 0.25, 0.125]], "relaxed_in": "r²SCAN", "starting_structure": "a calculated one from the Alexandria database", "slab": {"atoms": 80, "thickness_A": 20.9, "surface_cell": {"a": 4.71, "b": 10.32, "gamma": 90.0}}}, "ground_state": {"method": "r²SCAN", "program": "dft", "energy_above_hull_meV_per_atom": 35, "magnetic_order": "none"}, "notes_on_the_results": {"notes": ["Relaxing forms new In–N bonds of 1.99 Å in place of severed ones.", "It moves In atoms by up to 3.0 Å, so the values are of a face that has rearranged, and may no longer end as it was cut.", "The remaining notes are on the crystal's structure and ground state.", "Another structure of this formula, one from the Materials Project in space group Pna2_1, lies 22 meV per atom below the crystal."]}, "run_times": {"this_property": ["The learned potential PET-OMat, first guess at the structure, which DFT may not use (8 atoms): 8 s on 4 vCPUs (AMD EPYC).", "The learned potential PET-OMat, screening and relaxations of candidate slabs, 5 runs (at most 128 atoms): from 60 s (1 face) to 8.3 min (13 faces) on 16 vCPUs, summing to 14 min.", "r²SCAN relaxation in a fixed cell, 4 runs (cell with vacuum): from 20 s (32 atoms, 9 k-points, 5 steps) to 66 s (80 atoms, 15 k-points, 5 steps) on 16 vCPUs (AMD EPYC), summing to 3.0 min.", "r²SCAN single point, 10 runs: from 7 s (8 atoms, 128 k-points) to 2.2 min (8 atoms, 2,250 k-points) on 4 vCPUs (AMD EPYC), summing to 7.0 min.", "r²SCAN single point, 12 runs (cell with vacuum): from 18 s (48 atoms, 8 k-points) to 2.9 min (48 atoms, 90 k-points) on 16 vCPUs (AMD EPYC), summing to 13 min.", "r²SCAN single point with band energies, 2 runs (cell with vacuum): 54 s (48 atoms, 16 k-points, bands at 38 k-points) and 76 s (80 atoms, 18 k-points, bands at 18 k-points) on 16 vCPUs (AMD EPYC).", "r²SCAN single point with band energies, 2 runs (8 atoms, bands at 1 k-point): 5 s (5×5×5 k-mesh) and 5 s (75 k-points) on 4 vCPUs (AMD EPYC).", "HSE06 single point (8 atoms, 5×5×5 k-mesh): 10 s on 16 vCPUs (AMD EPYC).", "HSE06 single point, 2 runs (cell with vacuum): 3.7 min (32 atoms, 9 k-points) and 28 min (48 atoms, 8 k-points) on 16 vCPUs (AMD EPYC).", "Together these used 17 vCPU-hours.", "These runs were for 6 cuts of its faces together."]}}